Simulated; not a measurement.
{"formula": "MnCu8Zn2", "space_group": "P-1", "property": "Bader charges", "method": {"name": "r²SCAN, with Bader's analysis of the density", "program": "our DFT code", "known_error": "In our tests on over 100 crystals, our DFT code's and VASP's mean charges of an element differed by 0.01 e in the median, and by about 0.3 e at most, in perchlorates, where our DFT code's match a calculation with all the electrons."}, "notes": ["Sites are numbered by element in the order of the structure's list, and are given only where an element's atoms differ by 0.05 e or more.", "A Bader charge is not an oxidation state: in a salt it's usually smaller, and in an alloy it also counts how the atoms share the space.", "Our own script averages the atoms' charges, and gives any maximum of the density on a bond between two like atoms of a non-metal or metalloid to those atoms.", "Electrons between the atoms, as in an electride, count as an atom's unless the density has a maximum there.", "The remaining notes are on the crystal's structure and ground state.", "r²SCAN can give a metal moments that are too large, or that the real one lacks, and can choose the wrong order."], "structure": {"cell": {"a": 4.475, "b": 4.454, "c": 6.798, "alpha": 90.53, "beta": 96.47, "gamma": 98.94}, "sites": [["Mn", "1a", 0, 0, 0], ["Cu", "2i", 0.0957, 0.1784, 0.3673], ["Cu", "2i", 0.2782, 0.5444, 0.0931], ["Cu", "2i", 0.3659, 0.7295, 0.4538], ["Cu", "2i", 0.4537, 0.9137, 0.8148], ["Zn", "2i", 0.1819, 0.3766, 0.7241]], "relaxed_in": "r²SCAN", "starting_structure": "a calculated one from the Alexandria database"}, "values": {"mean_charges_e": {"Mn": 0.64, "Cu": -0.13, "Zn": 0.18}, "charges_of_unlike_sites_e": {"Cu1": -0.12, "Cu2": -0.17, "Cu3": -0.06, "Cu4": -0.16}, "mean_basin_volumes_Å3": {"Mn": 11.3, "Cu": 12.2, "Zn": 11.9}}, "ground_state": {"method": "r²SCAN", "program": "our DFT code", "energy_above_hull_meV_per_atom": 19, "magnetic_order": "antiferromagnetic"}, "run_times": {"this_property": ["Our DFT code, r²SCAN single point with Bader charges (22 atoms, 352 k-points, spin-polarised): 4.2 min on 16 vCPUs (Intel Xeon)."]}}